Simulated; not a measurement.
{"formula": "MgRhZn2", "space_group": "P4/mmm", "property": "relaxed structure and formation energy", "method": {"name": "r²SCAN", "program": "dft", "known_error": "On alloys and other crystals with few anions or none in our tests, it missed measured formation enthalpies by 0.05 eV per atom and volumes by 1.5% on average. Its competing phases and elements may have used any of our builds. Put on one zero, their energies agreed within 0.13 meV per atom in nine of ten, but about one magnetic run in fifty ended in another state."}, "notes": ["A learned potential took the relaxation's first steps, and DFT finished it. No distortion of lower symmetry was looked for, except any that an order of spins or orbitals brings, so the crystal may be unstable against one.", "The hull is built from a list of measured and predicted phases of these elements, in the same method. Most of those were relaxed by a learned potential and then loosely by DFT, which in a few left the potential's cell as it was.", "In our tests the cohesive energies of 22 transition metals missed by 0.4 eV per atom on average, and a compound carries its elements' errors in proportion.", "The states at the Fermi level are averaged over about 0.1 eV.", "The formation energy is relative to hcp Mg, fcc Rh and hcp Zn."], "structure": {"cell": {"a": 3.837, "c": 3.898}, "sites": [["Mg", "1a", 0, 0, 0], ["Rh", "1c", 0.5, 0.5, 0], ["Zn", "2e", 0, 0.5, 0.5]], "relaxed_in": "r²SCAN", "before_relaxation": {"source": "a calculated one from the Alexandria database", "space_group": "P4/mmm", "cell": {"a": 3.881, "c": 3.945}, "sites": [["Mg", "1a", 0, 0, 0], ["Rh", "1c", 0.5, 0.5, 0], ["Zn", "2e", 0, 0.5, 0.5]]}}, "values": {"formation_energy_eV_per_atom": -0.365, "energy_above_hull_meV_per_atom": 55, "cohesive_energy_eV_per_atom": 2.89, "band_gap_eV": 0.0, "states_at_fermi_level_per_eV_per_atom": 0.45, "unenhanced_sommerfeld_coefficient_mJ_per_K2_per_mol_of_atoms": 1.07, "density_g_per_cm3": 7.47, "volume_Å3_per_atom": 14.34, "magnetic_order": "none", "dimensions_of_bonding": 3, "is_polar": false, "nearest_neighbours_Å": {"Mg–Rh": 2.71, "Zn–Zn": 2.71}, "neighbours": {"Mg": "4 Rh at 2.71 Å and 8 Zn at 2.73 Å [cuboctahedron]", "Rh": "4 Mg at 2.71 Å and 8 Zn at 2.73 Å [cuboctahedron]", "Zn": "4 Zn at 2.71 Å, 4 Mg at 2.73 Å and 4 Rh at 2.73 Å [cuboctahedron]"}, "shortest_distances_of_other_pairs_Å": {"Mg–Mg": 3.84, "Rh–Rh": 3.84}, "lowest_mixture_of_other_formulas": [{"formula": "Mg2RhZn3", "space_group": "R-3m", "share_of_atoms": 0.6, "formation_energy_eV_per_atom": -0.399, "structure_is_from": "Alexandria"}, {"formula": "MgRh3Zn4", "space_group": "P4/mmm", "share_of_atoms": 0.4, "formation_energy_eV_per_atom": -0.454, "structure_is_from": "Alexandria"}], "energy_above_that_mixture_meV_per_atom": 55}, "notes_on_the_results": {"notes": ["Another structure of this formula, one from Alexandria in space group I4/mmm, lies 37 meV per atom below the crystal. That structure has a formation energy of −0.403 eV per atom and 14.2 Å³ per atom, and is listed with 4 atoms in its primitive cell. On its own mesh of k-points, that structure's gap is zero in r²SCAN.", "No lower state came from starting with parallel or opposed spins."]}, "run_times": {"relaxation_and_ground_state": ["The learned potential PET-MAD, first guess at the structure, which DFT may not use (4 atoms): 14 s on 4 vCPUs (AMD EPYC).", "r²SCAN single point, 11 runs: from 3 s (4 atoms, 588 k-points, light settings) to 17 s (8 atoms, 384 k-points, spin-polarised, light settings) on 4 vCPUs, summing to 83 s.", "r²SCAN relaxation (4 atoms, 640 k-points, 5 steps): 5 s on 4 vCPUs (AMD EPYC).", "r²SCAN relaxation (4 atoms, 3,456 k-points, 6 steps): 12 s on 16 vCPUs (Intel Xeon).", "r²SCAN single point with band energies (4 atoms, 700 k-points, bands at 333 k-points): 9 s on 4 vCPUs (Intel Xeon).", "Together these used 11 vCPU-minutes."]}}